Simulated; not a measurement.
{"material": "amorphous Hf₀.₆Ti₀.₄O₂ on GaN", "family": "amorphous insulators on GaN and silicon carbide", "design": {"channel": "GaN", "host": "Hf", "guest": "Ti", "share": 0.4, "nitrogen": 0}, "what": "one periodic stack of amorphous Hf₀.₆Ti₀.₄O₂ and GaN(0001), with two interfaces", "formula": "Ga120Hf21Ti14H18N120O79", "method": "Quenched from the melt with the learned potential PET-MAD, and partly relaxed in r²SCAN with the channel's inner planes held. The barriers use this stack's line-up, HSE06 edges for the channel, and dielectric-dependent PBE0 edges for the vibrating glass. The channel is two mirrored halves, whose backs are capped with hydrogen and face each other across a gap.", "check_against_measurements": {"summary": "Barriers for holes were compared with 18 photoemission values from three groups, mostly of simple oxides on GaN. A change of insulator within one group's values was 0.63 eV off, against 1.03 eV for predicting no change, but among the metal oxides alone it was hardly better than predicting no change. Barriers for electrons failed the same check (1.6 eV off, no better than no change), and oxynitrides, the interface's own dipole and the other properties are unchecked.", "properties": {"barrier for holes": {"bar": "missed, with an error in a change of 0.63 eV, where 0.5 was allowed and predicting no change gives 1.03", "least_change_taken_as_resolved": "0.65 eV"}}, "failed": {"barrier for electrons": "an error in a change of 1.63 eV, against a bar of 0.50 and 1.60 for predicting no change"}}, "known_limit": "Against 12 measured cases on GaN and SiC, ten of this method's conduction edges were within about 0.8 eV, as often high as low. MgO's was about 3 eV too low, and that of an oxide of Al and Ti 1.5 eV too high. So a change in the barrier for electrons between insulators was no better than predicting none.", "caveats": ["By our own rule, a cell is partly crystallised if its cations' strongest Bragg peak is over half a perfect crystal's. Glassy ones have 0.15 to 0.4 of it, and some lie between.", "The hybrid's gaps of these glasses can miss those of real films by about 2 eV either way. Silica's is 9.9 eV against a measured 8.9 (Afanas'ev and Stesmans, 2000), and MgO's barriers on GaN are 2.3 eV for holes and 0.1 for electrons, against a measured 1.2 and 2.8 (Supardan and colleagues, 2019)."], "against_photoemission": "This very pair wasn't compared. In the check's HfO₂ on GaN, the barrier for holes is 0.31 eV above the median of 2 series of measurements (whose values span 1.3 eV). This design may miss by another amount.", "quench_ps": 14.1, "partly_crystallised": false, "strongest_bragg_peak_of_the_cations": 0.202, "barriers_ev": {"electrons": 1.15, "holes": 1.029}, "r2scan_gap_at_one_k_point_ev": 2.277, "largest_force_left_ev_angstrom": 0.09, "structure_from_learned_potential": {"lattice_angstrom": [[9.567, 5.524, 0.0], [-9.567, 5.524, 0.0], [0.0, 0.0, 44.064]], "sites_fractional": [["Ga", 0.9968, 0.4958, 0.6349], ["Ga", 0.1626, 0.8297, 0.6373], ["Ga", 0.9989, 0.9961, 0.6353], ["Ga", 0.1631, 0.3294, 0.6369], ["Ga", 0.3364, 0.6686, 0.6385], ["Ga", 0.3319, 0.1636, 0.6377], ["Ga", 0.4998, 0.4949, 0.6374], ["Ga", 0.6678, 0.8316, 0.637], ["Ga", 0.5038, 0.9976, 0.6371], ["Ga", 0.6659, 0.3297, 0.6369], ["Ga", 0.8308, 0.663, 0.6378], ["Ga", 0.833, 0.1668, 0.6335], ["N", 0.1673, 0.6657, 0.6229], ["N", 0.3331, 0.9956, 0.6241], ["N", 0.1674, 0.1646, 0.6221], ["N", 0.3323, 0.4977, 0.6242], ["N", 0.5023, 0.8326, 0.622], ["N", 0.4979, 0.3281, 0.6225], ["N", 0.6649, 0.662, 0.6222], ["N", 0.8338, 0.9987, 0.6215], ["N", 0.6653, 0.165, 0.6211], ["N", 0.829, 0.4969, 0.6218], ["N", 0.997, 0.829, 0.622], ["N", 0.0009, 0.3333, 0.6208], ["Ga", 0.1674, 0.667, 0.5783], ["Ga", 0.3335, 0.9995, 0.5786], ["Ga", 0.1672, 0.1667, 0.5779], ["Ga", 0.3335, 0.5001, 0.5788], ["Ga", 0.5005, 0.8333, 0.5781], ["Ga", 0.4998, 0.3327, 0.5782], ["Ga", 0.6666, 0.6659, 0.5782], ["Ga", 0.8331, 0.9992, 0.5775], ["Ga", 0.666, 0.1666, 0.5773], ["Ga", 0.8322, 0.4997, 0.5778], ["Ga", 0.9993, 0.8322, 0.5778], ["Ga", 0.0006, 0.3337, 0.5771], ["N", 0.0, 0.5, 0.5633], ["N", 0.1667, 0.8333, 0.5633], ["N", 0.0, 0.0, 0.5633], ["N", 0.1667, 0.3333, 0.5633], ["N", 0.3333, 0.6667, 0.5633], ["N", 0.3333, 0.1667, 0.5633], ["N", 0.5, 0.5, 0.5633], ["N", 0.6667, 0.8333, 0.5633], ["N", 0.5, 0.0, 0.5633], ["N", 0.6667, 0.3333, 0.5633], ["N", 0.8333, 0.6667, 0.5633], ["N", 0.8333, 0.1667, 0.5633], ["Ga", 0.0, 0.5, 0.5189], ["Ga", 0.1667, 0.8333, 0.5189], ["Ga", 0.0, 0.0, 0.5189], ["Ga", 0.1667, 0.3333, 0.5189], ["Ga", 0.3333, 0.6667, 0.5189], ["Ga", 0.3333, 0.1667, 0.5189], ["Ga", 0.5, 0.5, 0.5189], ["Ga", 0.6667, 0.8333, 0.5189], ["Ga", 0.5, 0.0, 0.5189], ["Ga", 0.6667, 0.3333, 0.5189], ["Ga", 0.8333, 0.6667, 0.5189], ["Ga", 0.8333, 0.1667, 0.5189], ["N", 0.1667, 0.6667, 0.5043], ["N", 0.3333, 1.0, 0.5043], ["N", 0.1667, 0.1667, 0.5043], ["N", 0.3333, 0.5, 0.5043], ["N", 0.5, 0.8333, 0.5043], ["N", 0.5, 0.3333, 0.5043], ["N", 0.6667, 0.6667, 0.5043], ["N", 0.8333, 1.0, 0.5043], ["N", 0.6667, 0.1667, 0.5043], ["N", 0.8333, 0.5, 0.5043], ["N", 0.0, 0.8333, 0.5043], ["N", 1.0, 0.3333, 0.5043], ["Ga", 0.1667, 0.6667, 0.4599], ["Ga", 0.3333, 1.0, 0.4599], ["Ga", 0.1667, 0.1667, 0.4599], ["Ga", 0.3333, 0.5, 0.4599], ["Ga", 0.5, 0.8333, 0.4599], ["Ga", 0.5, 0.3333, 0.4599], ["Ga", 0.6667, 0.6667, 0.4599], ["Ga", 0.8333, 1.0, 0.4599], ["Ga", 0.6667, 0.1667, 0.4599], ["Ga", 0.8333, 0.5, 0.4599], ["Ga", 0.0, 0.8333, 0.4599], ["Ga", 1.0, 0.3333, 0.4599], ["N", 0.0, 0.5, 0.4454], ["N", 0.1667, 0.8333, 0.4454], ["N", 0.0, 0.0, 0.4454], ["N", 0.1667, 0.3333, 0.4454], ["N", 0.3333, 0.6667, 0.4454], ["N", 0.3333, 0.1667, 0.4454], ["N", 0.5, 0.5, 0.4454], ["N", 0.6667, 0.8333, 0.4454], ["N", 0.5, 0.0, 0.4454], ["N", 0.6667, 0.3333, 0.4454], ["N", 0.8333, 0.6667, 0.4454], ["N", 0.8333, 0.1667, 0.4454], ["Ga", 0.0, 0.5, 0.401], ["Ga", 0.1667, 0.8333, 0.401], ["Ga", 0.0, 0.0, 0.401], ["Ga", 0.1667, 0.3333, 0.401], ["Ga", 0.3333, 0.6667, 0.401], ["Ga", 0.3333, 0.1667, 0.401], ["Ga", 0.5, 0.5, 0.401], ["Ga", 0.6667, 0.8333, 0.401], ["Ga", 0.5, 0.0, 0.401], ["Ga", 0.6667, 0.3333, 0.401], ["Ga", 0.8333, 0.6667, 0.401], ["Ga", 0.8333, 0.1667, 0.401], ["N", 0.1667, 0.6667, 0.3865], ["N", 0.3333, 1.0, 0.3865], ["N", 0.1667, 0.1667, 0.3865], ["N", 0.3333, 0.5, 0.3865], ["N", 0.5, 0.8333, 0.3865], ["N", 0.5, 0.3333, 0.3865], ["N", 0.6667, 0.6667, 0.3865], ["N", 0.8333, 1.0, 0.3865], ["N", 0.6667, 0.1667, 0.3865], ["N", 0.8333, 0.5, 0.3865], ["N", 0.0, 0.8333, 0.3865], ["N", 1.0, 0.3333, 0.3865], ["H", 0.3333, 1.0, 0.3633], ["H", 0.1667, 0.1667, 0.3633], ["H", 0.3333, 0.5, 0.3633], ["H", 0.5, 0.8333, 0.3633], ["H", 0.6667, 0.6667, 0.3633], ["H", 0.6667, 0.1667, 0.3633], ["H", 0.8333, 0.5, 0.3633], ["H", 0.0, 0.8333, 0.3633], ["H", 1.0, 0.3333, 0.3633], ["Ga", 0.9971, 0.4919, 0.0], ["Ga", 0.1618, 0.8242, 0.9989], ["Ga", 0.9985, 0.9973, 0.0013], ["Ga", 0.169, 0.3353, 0.0008], ["Ga", 0.3341, 0.6685, 0.0005], ["Ga", 0.3292, 0.1671, 0.9997], ["Ga", 0.5013, 0.5018, 0.9982], ["Ga", 0.6699, 0.8347, 0.0019], ["Ga", 0.4979, 0.007, 0.0002], ["Ga", 0.6642, 0.3324, 0.9993], ["Ga", 0.8324, 0.6599, 0.0044], ["Ga", 0.8358, 0.1632, 0.0013], ["N", 0.1649, 0.6607, 0.0146], ["N", 0.3249, 0.9963, 0.0141], ["N", 0.1651, 0.1679, 0.0149], ["N", 0.3368, 0.5033, 0.0141], ["N", 0.5008, 0.8376, 0.0133], ["N", 0.4966, 0.3345, 0.0142], ["N", 0.6654, 0.6644, 0.015], ["N", 0.8345, 0.9985, 0.0164], ["N", 0.6686, 0.1668, 0.0141], ["N", 0.8321, 0.4926, 0.0158], ["N", 1.0, 0.8289, 0.015], ["N", 0.001, 0.3304, 0.0152], ["Ga", 0.1662, 0.6659, 0.0589], ["Ga", 0.3316, 0.9995, 0.0586], ["Ga", 0.1669, 0.1672, 0.059], ["Ga", 0.3343, 0.5004, 0.0587], ["Ga", 0.5001, 0.8342, 0.0586], ["Ga", 0.4996, 0.3339, 0.0584], ["Ga", 0.6656, 0.6657, 0.0593], ["Ga", 0.834, 0.0002, 0.0598], ["Ga", 0.6671, 0.167, 0.0587], ["Ga", 0.8331, 0.4978, 0.0595], ["Ga", 0.0011, 0.8333, 0.0593], ["Ga", 0.0004, 0.3332, 0.0592], ["N", 0.0, 0.5, 0.0735], ["N", 0.1667, 0.8333, 0.0735], ["N", 0.0, 0.0, 0.0735], ["N", 0.1667, 0.3333, 0.0735], ["N", 0.3333, 0.6667, 0.0735], ["N", 0.3333, 0.1667, 0.0735], ["N", 0.5, 0.5, 0.0735], ["N", 0.6667, 0.8333, 0.0735], ["N", 0.5, 0.0, 0.0735], ["N", 0.6667, 0.3333, 0.0735], ["N", 0.8333, 0.6667, 0.0735], ["N", 0.8333, 0.1667, 0.0735], ["Ga", 0.0, 0.5, 0.1179], ["Ga", 0.1667, 0.8333, 0.1179], ["Ga", 0.0, 0.0, 0.1179], ["Ga", 0.1667, 0.3333, 0.1179], ["Ga", 0.3333, 0.6667, 0.1179], ["Ga", 0.3333, 0.1667, 0.1179], ["Ga", 0.5, 0.5, 0.1179], ["Ga", 0.6667, 0.8333, 0.1179], ["Ga", 0.5, 0.0, 0.1179], ["Ga", 0.6667, 0.3333, 0.1179], ["Ga", 0.8333, 0.6667, 0.1179], ["Ga", 0.8333, 0.1667, 0.1179], ["N", 0.1667, 0.6667, 0.1324], ["N", 0.3333, 1.0, 0.1324], ["N", 0.1667, 0.1667, 0.1324], ["N", 0.3333, 0.5, 0.1324], ["N", 0.5, 0.8333, 0.1324], ["N", 0.5, 0.3333, 0.1324], ["N", 0.6667, 0.6667, 0.1324], ["N", 0.8333, 1.0, 0.1324], ["N", 0.6667, 0.1667, 0.1324], ["N", 0.8333, 0.5, 0.1324], ["N", 0.0, 0.8333, 0.1324], ["N", 1.0, 0.3333, 0.1324], ["Ga", 0.1667, 0.6667, 0.1768], ["Ga", 0.3333, 1.0, 0.1768], ["Ga", 0.1667, 0.1667, 0.1768], ["Ga", 0.3333, 0.5, 0.1768], ["Ga", 0.5, 0.8333, 0.1768], ["Ga", 0.5, 0.3333, 0.1768], ["Ga", 0.6667, 0.6667, 0.1768], ["Ga", 0.8333, 1.0, 0.1768], ["Ga", 0.6667, 0.1667, 0.1768], ["Ga", 0.8333, 0.5, 0.1768], ["Ga", 0.0, 0.8333, 0.1768], ["Ga", 1.0, 0.3333, 0.1768], ["N", 0.0, 0.5, 0.1913], ["N", 0.1667, 0.8333, 0.1913], ["N", 0.0, 0.0, 0.1913], ["N", 0.1667, 0.3333, 0.1913], ["N", 0.3333, 0.6667, 0.1913], ["N", 0.3333, 0.1667, 0.1913], ["N", 0.5, 0.5, 0.1913], ["N", 0.6667, 0.8333, 0.1913], ["N", 0.5, 0.0, 0.1913], ["N", 0.6667, 0.3333, 0.1913], ["N", 0.8333, 0.6667, 0.1913], ["N", 0.8333, 0.1667, 0.1913], ["Ga", 0.0, 0.5, 0.2358], ["Ga", 0.1667, 0.8333, 0.2358], ["Ga", 0.0, 0.0, 0.2358], ["Ga", 0.1667, 0.3333, 0.2358], ["Ga", 0.3333, 0.6667, 0.2358], ["Ga", 0.3333, 0.1667, 0.2358], ["Ga", 0.5, 0.5, 0.2358], ["Ga", 0.6667, 0.8333, 0.2358], ["Ga", 0.5, 0.0, 0.2358], ["Ga", 0.6667, 0.3333, 0.2358], ["Ga", 0.8333, 0.6667, 0.2358], ["Ga", 0.8333, 0.1667, 0.2358], ["N", 0.1667, 0.6667, 0.2503], ["N", 0.3333, 1.0, 0.2503], ["N", 0.1667, 0.1667, 0.2503], ["N", 0.3333, 0.5, 0.2503], ["N", 0.5, 0.8333, 0.2503], ["N", 0.5, 0.3333, 0.2503], ["N", 0.6667, 0.6667, 0.2503], ["N", 0.8333, 1.0, 0.2503], ["N", 0.6667, 0.1667, 0.2503], ["N", 0.8333, 0.5, 0.2503], ["N", 0.0, 0.8333, 0.2503], ["N", 1.0, 0.3333, 0.2503], ["H", 0.3333, 1.0, 0.2734], ["H", 0.1667, 0.1667, 0.2734], ["H", 0.3333, 0.5, 0.2734], ["H", 0.5, 0.8333, 0.2734], ["H", 0.6667, 0.6667, 0.2734], ["H", 0.6667, 0.1667, 0.2734], ["H", 0.8333, 0.5, 0.2734], ["H", 0.0, 0.8333, 0.2734], ["H", 1.0, 0.3333, 0.2734], ["O", 0.5358, 0.9481, 0.7416], ["O", 0.6769, 0.6069, 0.8949], ["Hf", 0.3663, 0.7541, 0.7204], ["O", 0.2586, 0.9635, 0.9197], ["Ti", 0.5636, 0.4806, 0.7705], ["O", 0.0709, 0.4196, 0.7979], ["O", 0.9167, 0.5266, 0.9051], ["Hf", 0.1612, 0.2025, 0.8656], ["O", 0.1219, 0.8227, 0.6797], ["O", 0.7087, 0.7774, 0.847], ["Ti", 0.3377, 0.5292, 0.9371], ["O", 0.3074, 0.9136, 0.7217], ["O", 0.4964, 0.1606, 0.8487], ["O", 0.5231, 0.4813, 0.6792], ["Ti", 0.4315, 0.0428, 0.7485], ["O", 0.8127, 0.3609, 0.8542], ["O", 0.8622, 0.1942, 0.8163], ["O", 0.5344, 0.7144, 0.7303], ["O", 0.1656, 0.4942, 0.9125], ["Hf", 0.0613, 0.5323, 0.7587], ["Hf", 0.6928, 0.9008, 0.7492], ["O", 0.8015, 0.8934, 0.9072], ["O", 0.1189, 0.3583, 0.7467], ["O", 0.6176, 0.4584, 0.8472], ["Ti", 0.9809, 0.3705, 0.8332], ["O", 0.0153, 0.6389, 0.7908], ["Hf", 0.5367, 0.5827, 0.8602], ["O", 0.1847, 0.374, 0.9588], ["O", 0.6414, 0.3289, 0.8986], ["Ti", 0.0477, 0.7139, 0.8295], ["O", 0.7163, 0.8495, 0.9613], ["O", 0.147, 0.7625, 0.9573], ["O", 0.6473, 0.0055, 0.8514], ["O", 0.1006, 0.3512, 0.8586], ["Hf", 0.9385, 0.2219, 0.7707], ["O", 0.9729, 0.4647, 0.9581], ["Hf", 0.4832, 0.1982, 0.9309], ["O", 0.1025, 0.9884, 0.882], ["O", 0.3618, 0.7042, 0.6786], ["Ti", 0.2243, 0.2739, 0.7488], ["O", 0.6886, 0.8161, 0.6772], ["O", 0.3603, 0.3803, 0.851], ["O", 0.3333, 0.1491, 0.7373], ["Hf", 0.6651, 0.1655, 0.8727], ["O", 0.934, 0.7688, 0.9171], ["Hf", 0.9074, 0.7361, 0.7668], ["O", 0.8215, 0.1007, 0.7293], ["Ti", 0.0001, 0.6416, 0.697], ["O", 0.5005, 0.3181, 0.7927], ["Ti", 0.4588, 0.2942, 0.8326], ["O", 0.0075, 0.006, 0.6778], ["Hf", 0.1754, 0.0003, 0.7087], ["O", 0.4008, 0.3995, 0.7381], ["O", 0.9041, 0.6742, 0.8569], ["O", 0.3314, 0.1988, 0.896], ["Ti", 0.7484, 0.0004, 0.9297], ["O", 0.8223, 0.6257, 0.9623], ["O", 0.4667, 0.0296, 0.9597], ["Hf", 0.997, 0.3206, 0.9304], ["O", 0.3489, 0.683, 0.9564], ["O", 0.0914, 0.9128, 0.7522], ["Hf", 0.151, 0.0666, 0.9282], ["O", 0.6251, 0.3191, 0.9594], ["O", 0.1165, 0.2945, 0.6777], ["O", 0.4148, 0.5798, 0.8974], ["O", 0.5059, 0.5453, 0.9553], ["O", 0.6493, 0.296, 0.679], ["Hf", 0.2436, 0.5929, 0.8722], ["Hf", 0.6673, 0.663, 0.7029], ["O", 0.2949, 0.6685, 0.7685], ["O", 0.7241, 0.6107, 0.7871], ["O", 0.3969, 0.6511, 0.8396], ["O", 0.9468, 0.0329, 0.8497], ["O", 0.3194, 0.1836, 0.9575], ["O", 0.8127, 0.1785, 0.9058], ["O", 0.8798, 0.3502, 0.7566], ["Hf", 0.3658, 0.8621, 0.9305], ["O", 0.5855, 0.2039, 0.7307], ["Hf", 0.8936, 0.8443, 0.8726], ["O", 0.9975, 0.849, 0.8081], ["Hf", 0.7661, 0.9682, 0.8247], ["O", 0.2947, 0.7771, 0.8892], ["O", 0.8348, 0.6556, 0.6806], ["Hf", 0.1806, 0.013, 0.7937], ["O", 0.3555, 0.0077, 0.7857], ["O", 0.5466, 0.0153, 0.679], ["O", 0.0927, 0.1257, 0.7256], ["O", 0.9335, 0.6133, 0.7366], ["Hf", 0.4983, 0.3142, 0.7085], ["Hf", 0.3081, 0.0121, 0.8721], ["O", 0.1629, 0.1848, 0.7853], ["O", 0.2111, 0.8652, 0.8384], ["Ti", 0.9809, 0.145, 0.6952], ["Ti", 0.7686, 0.4794, 0.8773], ["O", 0.5706, 0.9071, 0.9248], ["O", 0.2587, 0.125, 0.8362], ["O", 0.1535, 0.6289, 0.7195], ["O", 0.8461, 0.0057, 0.7812], ["O", 0.8652, 0.1539, 0.9599], ["O", 0.3288, 0.1591, 0.6802], ["O", 0.0198, 0.9905, 0.9609], ["O", 0.5942, 0.8361, 0.7927], ["O", 0.6463, 0.4919, 0.7317], ["Ti", 0.4211, 0.6774, 0.7965], ["Ti", 0.6782, 0.1547, 0.6991], ["O", 0.0838, 0.5743, 0.8462], ["O", 0.4517, 0.538, 0.7913], ["O", 0.0882, 0.2011, 0.9097], ["O", 0.4885, 0.0555, 0.8996], ["Ti", 0.9735, 0.6408, 0.9378], ["Hf", 0.7331, 0.7082, 0.9348], ["O", 0.834, 0.1718, 0.6758], ["O", 0.9694, 0.4961, 0.6759], ["O", 0.7999, 0.7963, 0.7373]]}, "structure_after_r2scan": {"lattice_angstrom": [[9.567, 5.524, 0.0], [-9.567, 5.524, 0.0], [0.0, 0.0, 44.064]], "sites_fractional": [["Ga", 0.9978, 0.4982, 0.6348], ["Ga", 0.164, 0.8321, 0.6372], ["Ga", 0.9998, 0.998, 0.6355], ["Ga", 0.1636, 0.3312, 0.6364], ["Ga", 0.3373, 0.6706, 0.6385], ["Ga", 0.3333, 0.1661, 0.6375], ["Ga", 0.5017, 0.4973, 0.6374], ["Ga", 0.6687, 0.8331, 0.6366], ["Ga", 0.5042, 0.9988, 0.6368], ["Ga", 0.6665, 0.3312, 0.6365], ["Ga", 0.832, 0.6651, 0.6378], ["Ga", 0.8335, 0.1682, 0.6336], ["N", 0.1682, 0.6677, 0.6229], ["N", 0.334, 0.9978, 0.6239], ["N", 0.1682, 0.1662, 0.622], ["N", 0.3337, 0.4997, 0.6242], ["N", 0.5032, 0.8342, 0.6218], ["N", 0.4991, 0.3302, 0.6224], ["N", 0.6663, 0.6637, 0.622], ["N", 0.8351, 0.0008, 0.6215], ["N", 0.666, 0.1663, 0.621], ["N", 0.8299, 0.4987, 0.6218], ["N", 0.9982, 0.8312, 0.622], ["N", 0.0007, 0.3348, 0.6207], ["Ga", 0.1676, 0.6673, 0.5783], ["Ga", 0.3335, 0.9997, 0.5786], ["Ga", 0.1672, 0.1668, 0.5779], ["Ga", 0.3338, 0.5004, 0.5789], ["Ga", 0.5007, 0.8335, 0.578], ["Ga", 0.4999, 0.333, 0.5782], ["Ga", 0.6669, 0.6661, 0.5781], ["Ga", 0.8333, 0.9995, 0.5776], ["Ga", 0.6661, 0.1667, 0.5773], ["Ga", 0.8322, 0.5, 0.5778], ["Ga", 0.9993, 0.8325, 0.5779], ["Ga", 0.0005, 0.3338, 0.5771], ["N", 0.0, 0.5, 0.5633], ["N", 0.1667, 0.8333, 0.5633], ["N", 0.0, 0.0, 0.5633], ["N", 0.1667, 0.3333, 0.5633], ["N", 0.3333, 0.6667, 0.5633], ["N", 0.3333, 0.1667, 0.5633], ["N", 0.5, 0.5, 0.5633], ["N", 0.6667, 0.8333, 0.5633], ["N", 0.5, 0.0, 0.5633], ["N", 0.6667, 0.3333, 0.5633], ["N", 0.8333, 0.6667, 0.5633], ["N", 0.8333, 0.1667, 0.5633], ["Ga", 0.0, 0.5, 0.5189], ["Ga", 0.1667, 0.8333, 0.5189], ["Ga", 0.0, 0.0, 0.5189], ["Ga", 0.1667, 0.3333, 0.5189], ["Ga", 0.3333, 0.6667, 0.5189], ["Ga", 0.3333, 0.1667, 0.5189], ["Ga", 0.5, 0.5, 0.5189], ["Ga", 0.6667, 0.8333, 0.5189], ["Ga", 0.5, 0.0, 0.5189], ["Ga", 0.6667, 0.3333, 0.5189], ["Ga", 0.8333, 0.6667, 0.5189], ["Ga", 0.8333, 0.1667, 0.5189], ["N", 0.1667, 0.6667, 0.5043], ["N", 0.3333, 1.0, 0.5043], ["N", 0.1667, 0.1667, 0.5043], ["N", 0.3333, 0.5, 0.5043], ["N", 0.5, 0.8333, 0.5043], ["N", 0.5, 0.3333, 0.5043], ["N", 0.6667, 0.6667, 0.5043], ["N", 0.8333, 1.0, 0.5043], ["N", 0.6667, 0.1667, 0.5043], ["N", 0.8333, 0.5, 0.5043], ["N", 0.0, 0.8333, 0.5043], ["N", 1.0, 0.3333, 0.5043], ["Ga", 0.1667, 0.6667, 0.4599], ["Ga", 0.3333, 1.0, 0.4599], ["Ga", 0.1667, 0.1667, 0.4599], ["Ga", 0.3333, 0.5, 0.4599], ["Ga", 0.5, 0.8333, 0.4599], ["Ga", 0.5, 0.3333, 0.4599], ["Ga", 0.6667, 0.6667, 0.4599], ["Ga", 0.8333, 1.0, 0.4599], ["Ga", 0.6667, 0.1667, 0.4599], ["Ga", 0.8333, 0.5, 0.4599], ["Ga", 0.0, 0.8333, 0.4599], ["Ga", 1.0, 0.3333, 0.4599], ["N", 0.0, 0.5, 0.4454], ["N", 0.1667, 0.8333, 0.4454], ["N", 0.0, 0.0, 0.4454], ["N", 0.1667, 0.3333, 0.4454], ["N", 0.3333, 0.6667, 0.4454], ["N", 0.3333, 0.1667, 0.4454], ["N", 0.5, 0.5, 0.4454], ["N", 0.6667, 0.8333, 0.4454], ["N", 0.5, 0.0, 0.4454], ["N", 0.6667, 0.3333, 0.4454], ["N", 0.8333, 0.6667, 0.4454], ["N", 0.8333, 0.1667, 0.4454], ["Ga", 0.0, 0.5, 0.401], ["Ga", 0.1667, 0.8333, 0.401], ["Ga", 0.0, 0.0, 0.401], ["Ga", 0.1667, 0.3333, 0.401], ["Ga", 0.3333, 0.6667, 0.401], ["Ga", 0.3333, 0.1667, 0.401], ["Ga", 0.5, 0.5, 0.401], ["Ga", 0.6667, 0.8333, 0.401], ["Ga", 0.5, 0.0, 0.401], ["Ga", 0.6667, 0.3333, 0.401], ["Ga", 0.8333, 0.6667, 0.401], ["Ga", 0.8333, 0.1667, 0.401], ["N", 0.1667, 0.6667, 0.3865], ["N", 0.3333, 1.0, 0.3865], ["N", 0.1667, 0.1667, 0.3865], ["N", 0.3333, 0.5, 0.3865], ["N", 0.5, 0.8333, 0.3865], ["N", 0.5, 0.3333, 0.3865], ["N", 0.6667, 0.6667, 0.3865], ["N", 0.8333, 1.0, 0.3865], ["N", 0.6667, 0.1667, 0.3865], ["N", 0.8333, 0.5, 0.3865], ["N", 0.0, 0.8333, 0.3865], ["N", 1.0, 0.3333, 0.3865], ["H", 0.3333, 1.0, 0.3633], ["H", 0.1667, 0.1667, 0.3633], ["H", 0.3333, 0.5, 0.3633], ["H", 0.5, 0.8333, 0.3633], ["H", 0.6667, 0.6667, 0.3633], ["H", 0.6667, 0.1667, 0.3633], ["H", 0.8333, 0.5, 0.3633], ["H", 0.0, 0.8333, 0.3633], ["H", 1.0, 0.3333, 0.3633], ["Ga", 0.9978, 0.4947, 0.9997], ["Ga", 0.1626, 0.8268, 0.9986], ["Ga", 0.9997, 0.9995, 0.001], ["Ga", 0.1695, 0.3378, 0.0004], ["Ga", 0.3349, 0.6713, 0.0002], ["Ga", 0.3303, 0.17, 0.9995], ["Ga", 0.5016, 0.5043, 0.9979], ["Ga", 0.6706, 0.8375, 0.0016], ["Ga", 0.4986, 0.0093, 0.9999], ["Ga", 0.665, 0.3346, 0.9989], ["Ga", 0.8328, 0.6621, 0.004], ["Ga", 0.837, 0.1658, 0.0009], ["N", 0.1658, 0.6633, 0.0144], ["N", 0.3259, 0.9989, 0.0139], ["N", 0.1661, 0.1703, 0.0148], ["N", 0.3375, 0.5058, 0.0141], ["N", 0.5016, 0.84, 0.0133], ["N", 0.4978, 0.337, 0.014], ["N", 0.6661, 0.6669, 0.0148], ["N", 0.8357, 0.0011, 0.0162], ["N", 0.6694, 0.169, 0.014], ["N", 0.8326, 0.495, 0.0155], ["N", 0.0007, 0.8308, 0.0149], ["N", 0.0018, 0.333, 0.0151], ["Ga", 0.1663, 0.6661, 0.0587], ["Ga", 0.3316, 0.9997, 0.0585], ["Ga", 0.167, 0.1676, 0.0588], ["Ga", 0.3343, 0.5007, 0.0586], ["Ga", 0.5001, 0.8346, 0.0585], ["Ga", 0.4997, 0.3342, 0.0583], ["Ga", 0.6656, 0.666, 0.0592], ["Ga", 0.8341, 0.0006, 0.0596], ["Ga", 0.6672, 0.1673, 0.0585], ["Ga", 0.8331, 0.4981, 0.0593], ["Ga", 0.0011, 0.8335, 0.0591], ["Ga", 0.0004, 0.3334, 0.059], ["N", 0.0, 0.5, 0.0735], ["N", 0.1667, 0.8333, 0.0735], ["N", 0.0, 0.0, 0.0735], ["N", 0.1667, 0.3333, 0.0735], ["N", 0.3333, 0.6667, 0.0735], ["N", 0.3333, 0.1667, 0.0735], ["N", 0.5, 0.5, 0.0735], ["N", 0.6667, 0.8333, 0.0735], ["N", 0.5, 0.0, 0.0735], ["N", 0.6667, 0.3333, 0.0735], ["N", 0.8333, 0.6667, 0.0735], ["N", 0.8333, 0.1667, 0.0735], ["Ga", 0.0, 0.5, 0.1179], ["Ga", 0.1667, 0.8333, 0.1179], ["Ga", 0.0, 0.0, 0.1179], ["Ga", 0.1667, 0.3333, 0.1179], ["Ga", 0.3333, 0.6667, 0.1179], ["Ga", 0.3333, 0.1667, 0.1179], ["Ga", 0.5, 0.5, 0.1179], ["Ga", 0.6667, 0.8333, 0.1179], ["Ga", 0.5, 0.0, 0.1179], ["Ga", 0.6667, 0.3333, 0.1179], ["Ga", 0.8333, 0.6667, 0.1179], ["Ga", 0.8333, 0.1667, 0.1179], ["N", 0.1667, 0.6667, 0.1324], ["N", 0.3333, 1.0, 0.1324], ["N", 0.1667, 0.1667, 0.1324], ["N", 0.3333, 0.5, 0.1324], ["N", 0.5, 0.8333, 0.1324], ["N", 0.5, 0.3333, 0.1324], ["N", 0.6667, 0.6667, 0.1324], ["N", 0.8333, 1.0, 0.1324], ["N", 0.6667, 0.1667, 0.1324], ["N", 0.8333, 0.5, 0.1324], ["N", 0.0, 0.8333, 0.1324], ["N", 1.0, 0.3333, 0.1324], ["Ga", 0.1667, 0.6667, 0.1768], ["Ga", 0.3333, 1.0, 0.1768], ["Ga", 0.1667, 0.1667, 0.1768], ["Ga", 0.3333, 0.5, 0.1768], ["Ga", 0.5, 0.8333, 0.1768], ["Ga", 0.5, 0.3333, 0.1768], ["Ga", 0.6667, 0.6667, 0.1768], ["Ga", 0.8333, 1.0, 0.1768], ["Ga", 0.6667, 0.1667, 0.1768], ["Ga", 0.8333, 0.5, 0.1768], ["Ga", 0.0, 0.8333, 0.1768], ["Ga", 1.0, 0.3333, 0.1768], ["N", 0.0, 0.5, 0.1913], ["N", 0.1667, 0.8333, 0.1913], ["N", 0.0, 0.0, 0.1913], ["N", 0.1667, 0.3333, 0.1913], ["N", 0.3333, 0.6667, 0.1913], ["N", 0.3333, 0.1667, 0.1913], ["N", 0.5, 0.5, 0.1913], ["N", 0.6667, 0.8333, 0.1913], ["N", 0.5, 0.0, 0.1913], ["N", 0.6667, 0.3333, 0.1913], ["N", 0.8333, 0.6667, 0.1913], ["N", 0.8333, 0.1667, 0.1913], ["Ga", 0.0, 0.5, 0.2358], ["Ga", 0.1667, 0.8333, 0.2358], ["Ga", 0.0, 0.0, 0.2358], ["Ga", 0.1667, 0.3333, 0.2358], ["Ga", 0.3333, 0.6667, 0.2358], ["Ga", 0.3333, 0.1667, 0.2358], ["Ga", 0.5, 0.5, 0.2358], ["Ga", 0.6667, 0.8333, 0.2358], ["Ga", 0.5, 0.0, 0.2358], ["Ga", 0.6667, 0.3333, 0.2358], ["Ga", 0.8333, 0.6667, 0.2358], ["Ga", 0.8333, 0.1667, 0.2358], ["N", 0.1667, 0.6667, 0.2503], ["N", 0.3333, 1.0, 0.2503], ["N", 0.1667, 0.1667, 0.2503], ["N", 0.3333, 0.5, 0.2503], ["N", 0.5, 0.8333, 0.2503], ["N", 0.5, 0.3333, 0.2503], ["N", 0.6667, 0.6667, 0.2503], ["N", 0.8333, 1.0, 0.2503], ["N", 0.6667, 0.1667, 0.2503], ["N", 0.8333, 0.5, 0.2503], ["N", 0.0, 0.8333, 0.2503], ["N", 1.0, 0.3333, 0.2503], ["H", 0.3333, 1.0, 0.2734], ["H", 0.1667, 0.1667, 0.2734], ["H", 0.3333, 0.5, 0.2734], ["H", 0.5, 0.8333, 0.2734], ["H", 0.6667, 0.6667, 0.2734], ["H", 0.6667, 0.1667, 0.2734], ["H", 0.8333, 0.5, 0.2734], ["H", 0.0, 0.8333, 0.2734], ["H", 1.0, 0.3333, 0.2734], ["O", 0.5429, 0.9576, 0.7407], ["O", 0.6793, 0.6143, 0.8947], ["Hf", 0.371, 0.7615, 0.7202], ["O", 0.2627, 0.9728, 0.9197], ["Ti", 0.5683, 0.4896, 0.7706], ["O", 0.0789, 0.429, 0.7983], ["O", 0.918, 0.5312, 0.9048], ["Hf", 0.1619, 0.2092, 0.8658], ["O", 0.1263, 0.8294, 0.6795], ["O", 0.7107, 0.7849, 0.8471], ["Ti", 0.3369, 0.5337, 0.9371], ["O", 0.3123, 0.9214, 0.7217], ["O", 0.4958, 0.1672, 0.8484], ["O", 0.5289, 0.4866, 0.679], ["Ti", 0.4356, 0.0496, 0.7487], ["O", 0.8117, 0.3667, 0.8535], ["O", 0.8692, 0.2026, 0.8162], ["O", 0.5396, 0.7225, 0.7298], ["O", 0.1665, 0.4987, 0.9125], ["Hf", 0.0662, 0.5389, 0.7587], ["Hf", 0.6976, 0.9078, 0.7496], ["O", 0.8021, 0.8985, 0.9071], ["O", 0.1269, 0.3713, 0.7465], ["O", 0.6196, 0.4675, 0.8468], ["Ti", 0.9843, 0.3789, 0.833], ["O", 0.0226, 0.6489, 0.7907], ["Hf", 0.5387, 0.5907, 0.8604], ["O", 0.184, 0.3779, 0.9587], ["O", 0.6409, 0.3349, 0.8981], ["Ti", 0.0509, 0.7222, 0.8295], ["O", 0.7135, 0.853, 0.961], ["O", 0.149, 0.7692, 0.957], ["O", 0.6468, 0.0158, 0.8496], ["O", 0.1029, 0.359, 0.8587], ["Hf", 0.9482, 0.2284, 0.7715], ["O", 0.9753, 0.471, 0.958], ["Hf", 0.4844, 0.2031, 0.9308], ["O", 0.1036, 0.9946, 0.8822], ["O", 0.3652, 0.7111, 0.6784], ["Ti", 0.2305, 0.2868, 0.7487], ["O", 0.6898, 0.8183, 0.6767], ["O", 0.3619, 0.3882, 0.8508], ["O", 0.3393, 0.1573, 0.7372], ["Hf", 0.6652, 0.172, 0.8724], ["O", 0.9346, 0.7728, 0.9167], ["Hf", 0.9132, 0.7438, 0.7666], ["O", 0.8312, 0.1065, 0.7299], ["Ti", 0.0052, 0.6485, 0.6972], ["O", 0.4995, 0.3254, 0.7927], ["Ti", 0.4596, 0.3022, 0.8327], ["O", 0.0101, 0.0109, 0.6779], ["Hf", 0.1809, 0.0082, 0.7087], ["O", 0.407, 0.409, 0.7378], ["O", 0.9051, 0.6801, 0.8566], ["O", 0.3315, 0.2061, 0.8957], ["Ti", 0.7483, 0.0052, 0.9293], ["O", 0.8232, 0.6311, 0.962], ["O", 0.4692, 0.0334, 0.9595], ["Hf", 0.9965, 0.3252, 0.9299], ["O", 0.3501, 0.6888, 0.9565], ["O", 0.094, 0.9223, 0.7519], ["Hf", 0.1522, 0.073, 0.9283], ["O", 0.6291, 0.323, 0.9589], ["O", 0.1149, 0.2984, 0.6769], ["O", 0.4153, 0.5847, 0.8977], ["O", 0.5052, 0.5487, 0.9553], ["O", 0.651, 0.2989, 0.6785], ["Hf", 0.2446, 0.5978, 0.8722], ["Hf", 0.672, 0.6693, 0.703], ["O", 0.3011, 0.6782, 0.7683], ["O", 0.729, 0.6182, 0.7871], ["O", 0.3994, 0.6575, 0.84], ["O", 0.9487, 0.0393, 0.8498], ["O", 0.3208, 0.1892, 0.9575], ["O", 0.8128, 0.1825, 0.905], ["O", 0.8878, 0.3556, 0.757], ["Hf", 0.3656, 0.8669, 0.9302], ["O", 0.5891, 0.2101, 0.7304], ["Hf", 0.8953, 0.8499, 0.8726], ["O", 0.0008, 0.857, 0.8078], ["Hf", 0.7684, 0.9751, 0.8249], ["O", 0.2936, 0.7805, 0.8895], ["O", 0.8392, 0.662, 0.6804], ["Hf", 0.1817, 0.0226, 0.7936], ["O", 0.3546, 0.0148, 0.7854], ["O", 0.5457, 0.019, 0.6785], ["O", 0.1039, 0.1394, 0.7246], ["O", 0.9378, 0.6196, 0.7367], ["Hf", 0.5029, 0.3205, 0.7087], ["Hf", 0.309, 0.0201, 0.8719], ["O", 0.1574, 0.1909, 0.7845], ["O", 0.2138, 0.8736, 0.8385], ["Ti", 0.9832, 0.1502, 0.6955], ["Ti", 0.7692, 0.4853, 0.8768], ["O", 0.571, 0.9117, 0.9232], ["O", 0.258, 0.1326, 0.8358], ["O", 0.1582, 0.6357, 0.7193], ["O", 0.8504, 0.0113, 0.7818], ["O", 0.8652, 0.1595, 0.9595], ["O", 0.3326, 0.165, 0.6799], ["O", 0.0192, 0.9924, 0.9607], ["O", 0.597, 0.8435, 0.7926], ["O", 0.6503, 0.4972, 0.7318], ["Ti", 0.4239, 0.6862, 0.797], ["Ti", 0.6773, 0.1579, 0.6989], ["O", 0.0872, 0.5826, 0.8462], ["O", 0.4557, 0.5477, 0.791], ["O", 0.0878, 0.2064, 0.9099], ["O", 0.4897, 0.0619, 0.8992], ["Ti", 0.9747, 0.6455, 0.9374], ["Hf", 0.7344, 0.7138, 0.9346], ["O", 0.8322, 0.1715, 0.6758], ["O", 0.9744, 0.5033, 0.6758], ["O", 0.8039, 0.8026, 0.7373]]}, "definitions": "The barrier for holes is the channel's valence edge less the insulator's, and that for electrons is the insulator's conduction edge less the channel's. By our own rule, the glass's valence edge passes over one filled level for every 20 anions, which in oxides usually puts it 0.2 to 0.7 eV under the highest, and with nitrogen can put it further. Its conduction edge passes over up to as many empty levels that are spread over fewer than ten atoms.", "run_times": ["r²SCAN and HSE06 on the channel's crystal (4 atoms): 11 s on 16 vCPUs (Intel Xeon).", "melt, quench and vibrations of the glass with PET-MAD, 6 runs (105 atoms): 1,919 to 3,175 s each on 4 vCPUs (AMD EPYC).", "r²SCAN relaxation of the glass in the DFT code, 6 runs (105 atoms): 136 to 359 s each on 16 vCPUs (AMD EPYC).", "levels of the glass in the DFT code, once with HSE06 and twice with dielectric-dependent PBE0, 6 runs (105 atoms): 445 to 846 s each on 16 vCPUs (AMD EPYC, Intel Xeon).", "melt and quench of the insulator on the channel with PET-MAD, 10 runs (282 atoms): 1,068 to 2,437 s each on 16 vCPUs (AMD EPYC, Intel Xeon).", "r²SCAN relaxation of the stack in the DFT code, 10 runs (372 atoms): 495 to 902 s each on 16 vCPUs (AMD EPYC, Intel Xeon)."]}